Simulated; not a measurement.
{"formula": "NaLa5Se8", "space_group": "I-4", "property": "relaxed structure and formation energy", "method": {"name": "r²SCAN+rVV10", "program": "dft"}, "notes": ["A learned potential took the relaxation's first steps, and DFT finished it. No distortion of lower symmetry was looked for, except any that an order of spins or orbitals brings, so the crystal may be unstable against one.", "The hull is built from a list of measured and predicted phases of these elements, in the same method. Most of those were relaxed by a learned potential and then loosely by DFT, which in a few left the potential's cell as it was.", "A label such as La1 counts that element's sites, in the structure's order.", "The formation energy is relative to bcc Na, double hcp La and trigonal Se.", "Our list of phases has no other structure of this formula, so none was compared.", "The gap in r²SCAN+rVV10 is typically 20 to 30% too narrow, by our tests."], "values": {"formation_energy_eV_per_atom": -2.276, "energy_above_hull_meV_per_atom": 0, "cohesive_energy_eV_per_atom": 5.41, "band_gap_eV": 1.99, "gap_is_direct": true, "least_direct_gap_eV": 1.99, "density_g_per_cm3": 6.04, "volume_Å3_per_atom": 26.49, "magnetic_order": "none", "dimensions_of_bonding": 3, "is_polar": false, "nearest_neighbours_Å": {"La–Se": 3.01, "Na–Se": 3.04}, "neighbours": {"Na": "8 Se (4 at 3.04 and 4 at 3.31 Å)", "La1": "8 Se (4 at 3.03 and 4 at 3.20 Å)", "La2": "8 Se at 3.01 to 3.26 Å", "Se1": "5 La at 3.03 to 3.26 Å and 1 Na at 3.04 Å", "Se2": "5 La at 3.01 to 3.26 Å and 1 Na at 3.31 Å"}, "lowest_mixture_of_other_formulas": [{"formula": "La2Se3", "space_group": "Pnma", "share_of_atoms": 0.714, "formation_energy_eV_per_atom": -2.356, "structure_is_by_analogy": true}, {"formula": "NaLaSe2", "space_group": "R-3m", "share_of_atoms": 0.286, "formation_energy_eV_per_atom": -2.013, "structure_is_from": "the Materials Project"}], "energy_above_that_mixture_meV_per_atom": -18}, "structure": {"cell": {"a": 9.046, "c": 9.065}, "sites": [["Na", "2a", 0, 0, 0], ["La", "2c", 0, 0.5, 0.25], ["La", "8g", 0.1294, 0.2522, 0.6291], ["Se", "8g", 0.0736, 0.3246, 0.9522], ["Se", "8g", 0.0755, 0.1791, 0.3095]], "relaxed_in": "r²SCAN+rVV10", "before_relaxation": {"source": "a calculated one, made by putting other elements into a structure from the Materials Project or the Crystallography Open Database and relaxing it with the learned potential PET-OMat", "space_group": "I-4", "cell": {"a": 9.082, "c": 9.108}, "sites": [["Na", "2a", 0, 0, 0], ["La", "2c", 0, 0.5, 0.25], ["La", "8g", 0.129, 0.2524, 0.629], ["Se", "8g", 0.0742, 0.3255, 0.9525], ["Se", "8g", 0.0757, 0.1794, 0.3098]]}}, "notes_on_the_results": {"notes": ["Through its 8 Se, Na shares faces with 8 La, edges with 4 La, and corners with 8 La. Through its 8 Se, La1 shares faces with 8 La, edges with 4 Na, and corners with 8 La. Through its 8 Se, La2 shares faces with 2 Na and 6 La, edges with 4 La, and corners with 2 Na and 6 La.", "The relaxed crystal is itself among the listed phases, one from OQMD.", "No moments survive from a start with parallel spins.", "The band gap is direct, at Γ."], "on_the_method": {"known_error": "On compounds with a large volume per atom in our tests, it missed measured formation enthalpies by 0.06 eV per atom and volumes by 1.7% on average. Its competing phases and elements may have used any of our builds. Put on one zero, their energies agreed within 0.13 meV per atom in nine of ten, but about one magnetic run in fifty ended in another state."}}, "run_times": {"relaxation_and_ground_state": ["The learned potential PET-MAD, first guess at the structure, which DFT may not use (14 atoms): 12 s on 4 vCPUs (AMD EPYC).", "r²SCAN+rVV10 single point, 2 runs (14 atoms): 38 s (96 k-points) and 56 s (3×3×3 k-mesh, spin-polarised) on 4 vCPUs (Intel Xeon).", "r²SCAN+rVV10 relaxation (14 atoms, 3×3×3 k-mesh, 5 steps): 13 s on 16 vCPUs (Intel Xeon).", "r²SCAN+rVV10 single point with band energies (14 atoms, 3×3×3 k-mesh, bands at 44 k-points): 18 s on 16 vCPUs (Intel Xeon).", "r²SCAN+rVV10 single point with band energies (14 atoms, 3×3×3 k-mesh, bands at 6 k-points): 27 s on 4 vCPUs (Intel Xeon).", "Together these used 17 vCPU-minutes."]}}